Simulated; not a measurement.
{"formula": "Sr2GaSbO6", "space_group": "I4/m", "property": "point defect", "of": {"defect": "Mg on Ga's site"}, "method": {"name": "HSE06 supercell at one k-point, with the atoms held where r²SCAN left them after a search in PBEsol, and corrected for its size", "program": "VASP 6.6.1, with our DFT code for the band gap and the permittivities, and pydefect 0.10.1 for the correction", "known_error": "Only two deep acceptors' levels were checked, which were 0.06 and 0.13 eV deeper than measured; it binds localised holes less deeply than our study in r²SCAN, by up to 2 eV in the widest gaps."}, "notes": ["Charges from +1 to −1 were calculated, in a supercell of 60 atoms whose images lie 9.6 Å apart. There, at one mean-value k-point, away from Γ, VASP relaxed nine defect structures with PBEsol, and then, with r²SCAN, the best at each charge that the defect held. A relaxation stops, often at its first step in the second functional, once it is predicted to gain under 4 meV more in the first or 8 meV in the second, and that gain is counted. One that runs out of steps may have up to 50 meV left. The size correction (after Kumagai and Oba) uses a static permittivity of 17.3 to 17.6 by axis.", "VASP then ran HSE06 on three of the defect's structures and on the perfect cell, with the atoms held. Those are the states that were stable in r²SCAN or might become so, and the hybrid hasn't tested any other charge. The valence-band top is the perfect cell's highest level, moved by r²SCAN's step from its k-point to the true top, and the gap of 3.2 eV is HSE06's by our DFT code. These values leave out spin–orbit coupling, which hardly changes the ground state's gap.", "This Mg has no valence electron left to give once the defect's charge is −1, so at +1 the further holes are on the host's atoms. Only the nearest neighbours are listed, so longer bonds may be left out.", "The remaining notes are on the crystal's structure and ground state.", "The gap in r²SCAN is typically 20 to 30% too narrow, by our tests."], "caution": "Some of these results are doubtful; see the notes after them.", "values": {"host_band_gap_eV": 3.23, "stable_charges": null, "transition_levels": [{"charges": "+1/-1", "above_valence_band_eV": null, "below_conduction_band_eV": null}]}, "structure": {"cell": {"a": 5.535, "c": 7.961}, "sites": [["Sr", "4d", 0, 0.5, 0.25], ["Ga", "2a", 0, 0, 0], ["Sb", "2b", 0, 0, 0.5], ["O", "4e", 0, 0, 0.2513], ["O", "8h", 0.2151, 0.2847, 0]], "relaxed_in": "r²SCAN", "starting_structure": "a calculated one from the Materials Project"}, "ground_state": {"method": "r²SCAN", "program": "our DFT code", "energy_above_hull_meV_per_atom": 0, "magnetic_order": "none"}, "notes_on_the_results": {"notes": ["As the Fermi level rises through the gap, the defect's charge seems to go from +1 to −1. (+1/−1) isn't settled: at a charge of 0, the study in r²SCAN, with self-interaction taken out, traps its hole, and the hybrid binds it less than that study does, and by under 0.6 eV if at all, on a structure from that study. Whatever that state's energy, the charges +1 and −1 cross 0.30 eV above the valence-band top and 2.93 eV below the conduction-band bottom, so the acceptor level is at least that deep. The charge of +1 may not be stable at all, since the state at a charge of 0 may lie lower.", "Counting from the valence-band top, the study from r²SCAN's energies, in the same gap, has (0/−1) at 0.69 eV. That study's energy at a charge of 0 isn't plain r²SCAN's, whose self-interaction tends to spread a carrier. The trapped hole's energy is taken from its orbital, as calculated in the same structure without that carrier.", "At a charge of −1, it has 6 O at 2.02 to 2.05 Å, where Ga had 6 O at 1.98 to 2.00 Å. At a charge of +1, it has 6 O at 1.91 to 2.09 Å, where Ga had 6 O at 1.98 to 2.00 Å, and one O atom has moved 1.0 Å off its site, and two O have formed a bond of 1.53 Å.", "At a charge of +1, HSE06 leaves a force of 1.1 eV/Å, net of any in the perfect cell, on an atom, so that state might gain up to some tenths of an eV by relaxing. With self-interaction taken out, the study in r²SCAN traps a hole 0.69 eV from the valence-band top, at a charge of 0. Methods can differ by half an eV or more on such a carrier, even on one structure.", "These further numbers aren't settled. A state at a charge of 0 isn't counted, since a carrier is bound less than in r²SCAN with its self-interaction taken out. If it is counted, then by HSE06's own states, at +1, 0 and −1, the metastable (0/−1) lies 0.29 eV above the valence-band top.", "No starting structure put a second hole into the first one's distortion, so a state with two may lie lower than any here, which would deepen its level or add one.", "HSE06 often makes so wide a gap too narrow, by a few tenths of an eV or, in the widest, by over 2 eV, so levels may lie further from one edge or both than is given, and one just inside the true gap may be missed."]}, "run_times": {"this_property": ["Our DFT code, HSE06 single point with band energies (10 atoms, 4×4×4 k-mesh, bands at 2 k-points): 12 s on 16 vCPUs (AMD EPYC).", "Our DFT code, r²SCAN single point with band energies (10 atoms, 6×6×6 k-mesh, bands at 4 k-points): 12 s on 4 vCPUs (Intel Xeon Platinum 8259CL).", "Our DFT code, r²SCAN DFPT Γ-point phonons, permittivity and Born charges with their ground state (10 atoms, 5×5×5 k-mesh, further k-points of its own for the field's response): 45 s on 4 vCPUs (AMD EPYC 9R45).", "pydefect, finite-size charge corrections, 17 runs: 2 to 4 s each on 4 vCPUs (AMD EPYC), summing to 51 s.", "Its runs, timed or not, include those on the perfect crystal, and the semilocal search for the defect's structures."]}}